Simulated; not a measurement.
{"subject": "Diffusion of H along the Σ17 (410)[001] symmetric tilt boundary of Ag (fcc)", "series": ["Solutes and the host's own atoms diffusing along the Σ17 (410)[001] symmetric tilt boundary of Ag (fcc), in which the moving element changes", "Diffusion of H along grain boundaries of Ag (fcc), in which the boundary changes", "Diffusion of H along the Σ17 (410)[001] symmetric tilt boundary of metals, in which the host changes"], "method": "Plane-wave PAW r²SCAN, at a cutoff of 510 eV, with no spin–orbit coupling, zero-point energy, tunnelling or entropy. The periodic cell has 156 sites and one defect, 10.5 Å from its images. Its size is fixed, as are the atoms at its second boundary, 13.3 Å away. The perfect crystal's cell has 108 sites, and meshes that are about as dense. A learned potential proposed the defect's forms and the hops between them, some of several atoms at once, within about 4.5 Å of the boundary. An optimiser of ours then relaxed on r²SCAN's forces the forms that might be lowest, and the forms and saddles of the lowest routes, aiming at 0.03 eV/Å, on 4 k-points and with a Gaussian smearing of 0.25 eV. Those runs had no spin. Hops in which atoms pass from site to site in a ring round the cell were left out. Each relaxed hop was traced from end to end, in steps that move no atom by more than about 0.7 Å, so a short one may have no points but its ends and its top. No frequencies were calculated. Each energy is a single point on 20 k-points, with a search for lower electronic states, extrapolated from a smearing of 0.15 eV. There the program solves a few k-points and interpolates to the rest, and the search's trials take a coarser mesh. The other methods are such single points on r²SCAN's deciding structures, on 20 k-points, scaled to their own volume of Ag: PBEsol (480 eV, lengths × 0.9869) and RPBE (480 eV, lengths × 1.0255). Lengths, charges and moments are r²SCAN's. A route is a chain of hops that carries H on without end, at least partly along the named direction, and its migration barrier is its highest point over that defect's lowest form. Each activation energy counts from the lowest state in its own cell, so where the boundary binds the mover it can have a higher one than the crystal and still carry more. An activation energy adds the cost of forming that defect from the lowest state of H in the same cell, with the host's atoms taken from or given to the perfect crystal. H was made to travel only as an interstitial.", "known_errors": "In random cases without a gap, a second search, twice as hard and on another potential, changed the easiest direction's value by 0.03 eV on average (2% of the mean value), and by over 0.1 eV in 4 of 32, and the other direction's by 0.02 eV on average (1% of the mean value), and by over 0.1 eV in 3 of 32. In tests, mostly of metals' grain boundaries, a new search in a cell of about twice the area changed the easiest direction's value by 0.15 eV on average (8% of the mean value), and by over 0.1 eV in 7 of 12, and the other direction's by 0.13 eV on average (6% of the mean value), and by over 0.1 eV in 3 of 11. One ordered boundary or interface at 0 K isn't a real one, which is more disordered and has many routes.", "lab_check": "This sort missed its lab check, of activation energies in metals. Differences between guests in one metal were off by 0.41 eV, or 148% of their measured size. Differences between metals' self-diffusion were off by 0.50 eV, or 54% of their measured size. Most guests' measurements are of the triple product, which includes segregation, and were compared with the route's top over the guest in the perfect crystal. The median of three of our higher-energy boundaries stood for a polycrystal. Each was taken in its easiest direction, though a real polycrystal needs the harder ones too.", "clean_boundary": {"method": "r²SCAN", "crystal": "fcc", "sigma": 17, "disorientation_deg": 28.07, "energy_J_m2": 0.558, "excess_volume_A": 0.37, "work_of_separation_J_m2": 1.59, "roomiest_hole_radius_A": 2.34, "roomiest_hole_radius_in_the_bulk_A": 2.05, "repeat_in_coincidence_cells": 1, "found_by": "A search of 2,292 trials on interatomic potentials, ranked by the learned PET-MAD, varied the grains' slide, the boundary's number of atoms and its repeat, at the crystal's composition. r²SCAN relaxed the lowest candidates, and this is the lowest of those that ended soundly, or the simplest that ties with it."}, "in_the_perfect_crystal": [{"defect": "H on a site", "searched": {"PET-MAD": {"starts": 5, "forms": 1}, "r²SCAN": {"forms": 1}}, "forms": [{"form": "A", "H": {"neighbours_A": {"Ag": [1.87, 1.88, 1.89]}, "next_atom_beyond_those_A": 3.26, "Voronoi_volume_A3": 14.9, "from_the_nearest_Ag_site_A": 1.53, "Bader_charge_e": -0.19}, "over_the_lowest_form_eV": {"r²SCAN": 0.0}}], "lowest_form_over_the_lowest_state_of_H_here_eV": {"r²SCAN": 0.67, "PBEsol": 0.86, "RPBE": 0.51}}, {"defect": "H as an interstitial", "searched": {"PET-MAD": {"starts": 23, "forms": 2, "paths": 8}, "r²SCAN": {"forms": 2, "paths": 1}}, "forms": [{"form": "A", "H": {"neighbours_A": {"Ag": [2.09, 2.09, 2.09, 2.09, 2.1, 2.1]}, "next_atom_beyond_those_A": 3.57, "Voronoi_volume_A3": 9.2, "Bader_charge_e": -0.21}, "over_the_lowest_form_eV": {"r²SCAN": 0.0}}, {"form": "B", "H": {"neighbours_A": {"Ag": [1.87, 1.88, 1.88, 1.88]}, "next_atom_beyond_those_A": 3.42, "Voronoi_volume_A3": 10.4, "Bader_charge_e": -0.2}, "over_the_lowest_form_eV": {"r²SCAN": 0.06}}], "lowest_form_over_the_lowest_state_of_H_here_eV": {"r²SCAN": 0.0, "PBEsol": 0.0, "RPBE": 0.0}, "main_hops": [{"hop": 1, "between_forms": ["A", "B"], "atoms_that_move_A": [["H", 1.78]], "H_at_the_top": {"neighbours_A": {"Ag": [1.81, 1.81, 1.81]}, "next_atom_beyond_those_A": 2.49, "Voronoi_volume_A3": 10.2, "Bader_charge_e": -0.18}, "top_over_its_two_ends_eV": {"r²SCAN": [0.18, 0.11]}, "top_over_the_lowest_form_eV": {"r²SCAN": 0.18}}], "lowest_route_in_any_direction": {"hops_in_a_repeat": 2, "repeat_A": 2.9, "highest_hop": 1, "migration_barrier_eV": {"r²SCAN": 0.18, "PBEsol": 0.25, "RPBE": 0.14}}}], "at_the_boundary": [{"defect": "H on a site", "searched": {"PET-MAD": {"starts": 26, "forms": 11}, "r²SCAN": {"forms": 4}}, "forms": [{"form": "A", "H": {"height_A": 0.01, "neighbours_A": {"Ag": [1.96, 1.98, 2.05, 2.07]}, "next_atom_beyond_those_A": 3.2, "Voronoi_volume_A3": 13.8, "from_the_nearest_Ag_site_A": 1.59, "Bader_charge_e": -0.21}, "over_the_lowest_form_eV": {"r²SCAN": 0.0}}, {"form": "B", "H": {"height_A": 1.6, "neighbours_A": {"Ag": [1.96, 1.97, 2.07, 2.12, 2.13]}, "next_atom_beyond_those_A": 3.54, "Voronoi_volume_A3": 11.8, "from_the_nearest_Ag_site_A": 1.65, "Bader_charge_e": -0.21}, "over_the_lowest_form_eV": {"r²SCAN": 0.06}}, {"form": "C", "H": {"height_A": 0.26, "neighbours_A": {"Ag": [1.97, 2.01, 2.12, 2.15, 2.48]}, "next_atom_beyond_those_A": 3.02, "Voronoi_volume_A3": 12.6, "from_the_nearest_Ag_site_A": 1.87, "Bader_charge_e": -0.24}, "over_the_lowest_form_eV": {"r²SCAN": 0.06}}], "lowest_form_over_the_lowest_state_of_H_here_eV": {"r²SCAN": 0.36, "PBEsol": 0.4, "RPBE": 0.27}}, {"defect": "H as an interstitial", "searched": {"PET-MAD": {"starts": 76, "forms": 23, "paths": 392}, "r²SCAN": {"forms": 10, "paths": 8, "further_tops_looked_at": 40}}, "forms": [{"form": "A", "H": {"height_A": 0.01, "neighbours_A": {"Ag": [1.92, 1.93, 1.99]}, "next_atom_beyond_those_A": 2.45, "Voronoi_volume_A3": 11.1, "Bader_charge_e": -0.22}, "over_the_lowest_form_eV": {"r²SCAN": 0.0}}, {"form": "B", "H": {"height_A": 0.75, "neighbours_A": {"Ag": [2.0, 2.01, 2.01, 2.06]}, "next_atom_beyond_those_A": 2.83, "Voronoi_volume_A3": 11.8, "Bader_charge_e": -0.22}, "over_the_lowest_form_eV": {"r²SCAN": 0.02}}, {"form": "C", "H": {"height_A": 1.07, "neighbours_A": {"Ag": [1.93, 1.99, 1.99, 2.02]}, "next_atom_beyond_those_A": 3.11, "Voronoi_volume_A3": 12.0, "Bader_charge_e": -0.23}, "over_the_lowest_form_eV": {"r²SCAN": 0.06}}, {"form": "D", "H": {"height_A": 1.5, "neighbours_A": {"Ag": [1.91, 1.99, 2.0, 2.07]}, "next_atom_beyond_those_A": 3.16, "Voronoi_volume_A3": 12.1, "Bader_charge_e": -0.22}, "over_the_lowest_form_eV": {"r²SCAN": 0.09}}, {"form": "E", "H": {"height_A": 0.02, "neighbours_A": {"Ag": [1.91, 1.91, 1.92]}, "next_atom_beyond_those_A": 2.41, "Voronoi_volume_A3": 11.5, "Bader_charge_e": -0.19}, "over_the_lowest_form_eV": {"r²SCAN": 0.19}}, {"form": "F", "H": {"height_A": 1.83, "neighbours_A": {"Ag": [1.91, 1.93, 2.09, 2.11, 2.34, 2.49]}, "next_atom_beyond_those_A": 3.31, "Voronoi_volume_A3": 9.8, "Bader_charge_e": -0.21}, "over_the_lowest_form_eV": {"r²SCAN": 0.2}}, {"form": "G", "H": {"height_A": 0.01, "neighbours_A": {"Ag": [1.95, 1.95, 2.03, 2.05, 2.1]}, "next_atom_beyond_those_A": 3.36, "Voronoi_volume_A3": 10.6, "Bader_charge_e": -0.2}, "over_the_lowest_form_eV": {"r²SCAN": 0.22}}, {"form": "H", "H": {"height_A": 1.01, "neighbours_A": {"Ag": [1.89, 1.9, 1.92, 1.93]}, "next_atom_beyond_those_A": 3.07, "Voronoi_volume_A3": 10.6, "Bader_charge_e": -0.2}, "over_the_lowest_form_eV": {"r²SCAN": 0.28}}], "lowest_form_over_the_lowest_state_of_H_here_eV": {"r²SCAN": 0.0, "PBEsol": 0.0, "RPBE": 0.0}, "main_hops": [{"hop": 1, "between_forms": ["B", "D"], "atoms_that_move_A": [["H", 1.94]], "H_at_the_top": {"height_A": 1.36, "neighbours_A": {"Ag": [1.88, 1.94, 1.96, 2.27]}, "next_atom_beyond_those_A": 3.03, "Voronoi_volume_A3": 12.3, "Bader_charge_e": -0.22}, "top_over_its_two_ends_eV": {"r²SCAN": [0.07, 0.0]}, "top_over_the_lowest_form_eV": {"r²SCAN": 0.09}}, {"hop": 2, "between_forms": ["B", "D"], "atoms_that_move_A": [["H", 2.6]], "H_at_the_top": {"height_A": 1.33, "neighbours_A": {"Ag": [1.9, 1.92, 1.97]}, "next_atom_beyond_those_A": 2.6, "Voronoi_volume_A3": 12.6, "Bader_charge_e": -0.21}, "top_over_its_two_ends_eV": {"r²SCAN": [0.1, 0.03]}, "top_over_the_lowest_form_eV": {"r²SCAN": 0.12}}, {"hop": 3, "between_forms": ["B", "F"], "atoms_that_move_A": [["H", 2.49]], "H_at_the_top": {"height_A": 1.54, "neighbours_A": {"Ag": [1.81, 1.82, 1.84]}, "next_atom_beyond_those_A": 2.76, "Voronoi_volume_A3": 11.6, "Bader_charge_e": -0.2}, "top_over_its_two_ends_eV": {"r²SCAN": [0.24, 0.06]}, "top_over_the_lowest_form_eV": {"r²SCAN": 0.26}}, {"hop": 4, "between_forms": ["G", "E"], "atoms_that_move_A": [["H", 2.1]], "H_at_the_top": {"height_A": 0.0, "neighbours_A": {"Ag": [1.89, 1.9, 1.91]}, "next_atom_beyond_those_A": 2.53, "Voronoi_volume_A3": 11.8, "Bader_charge_e": -0.18}, "top_over_its_two_ends_eV": {"r²SCAN": [0.07, 0.09]}, "top_over_the_lowest_form_eV": {"r²SCAN": 0.29}}, {"hop": 5, "between_forms": ["H", "F"], "atoms_that_move_A": [["H", 1.39]], "H_at_the_top": {"height_A": 1.35, "neighbours_A": {"Ag": [1.85, 1.88, 1.9]}, "next_atom_beyond_those_A": 2.38, "Voronoi_volume_A3": 10.4, "Bader_charge_e": -0.19}, "top_over_its_two_ends_eV": {"r²SCAN": [0.03, 0.11]}, "top_over_the_lowest_form_eV": {"r²SCAN": 0.31}}, {"hop": 6, "between_forms": ["G", "H"], "atoms_that_move_A": [["H", 1.53]], "H_at_the_top": {"height_A": 0.58, "neighbours_A": {"Ag": [1.86, 1.86, 1.87]}, "next_atom_beyond_those_A": 2.45, "Voronoi_volume_A3": 10.6, "Bader_charge_e": -0.19}, "top_over_its_two_ends_eV": {"r²SCAN": [0.14, 0.07]}, "top_over_the_lowest_form_eV": {"r²SCAN": 0.35}}], "lowest_route_along_[001]": {"hops_in_a_repeat": 2, "repeat_A": {"[001]": 4.1, "[1-40]": 0.0}, "highest_hop": 2, "migration_barrier_eV": {"r²SCAN": 0.12, "PBEsol": 0.12, "RPBE": 0.12}}, "lowest_route_along_[1-40]": {"hops_in_a_repeat": 6, "repeat_A": {"[001]": 2.05, "[1-40]": 8.46}, "highest_hop": 6, "migration_barrier_eV": {"r²SCAN": 0.35, "PBEsol": 0.37, "RPBE": 0.31}}}], "result": {"in the perfect crystal": {"carried_in_r²SCAN_by": "H as an interstitial", "activation_energy_eV": {"r²SCAN": 0.18, "PBEsol": 0.25, "RPBE": 0.14}}, "along [001]": {"carried_in_r²SCAN_by": "H as an interstitial", "activation_energy_eV": {"r²SCAN": 0.12, "PBEsol": 0.12, "RPBE": 0.12}}, "along [1-40]": {"carried_in_r²SCAN_by": "H as an interstitial", "activation_energy_eV": {"r²SCAN": 0.35, "PBEsol": 0.37, "RPBE": 0.31}}, "segregation_energy_eV_negative_if_bound": {"r²SCAN": -0.27, "PBEsol": -0.24, "RPBE": -0.23}, "easiest_top_over_the_lowest_state_in_the_perfect_crystal_eV": {"r²SCAN": -0.15, "PBEsol": -0.12, "RPBE": -0.11}, "easiest_direction_less_the_perfect_crystal_eV": {"r²SCAN": -0.06, "PBEsol": -0.13, "RPBE": -0.02}, "agreement": "In r²SCAN and PBEsol the activation energy is lower along the boundary. In RPBE the difference is within 0.05 eV of zero. They span 0.11 eV, or 85% of the largest.", "with_the_segregation_energy_counted": {"about": "That difference plus the segregation energy is the change in the activation energy of the flux of H, while it's dilute and in equilibrium with the perfect crystal. A strongly bound one soon fills its sites, and then gains less.", "easiest_direction_less_the_perfect_crystal_eV": {"r²SCAN": -0.33, "PBEsol": -0.37, "RPBE": -0.25}, "agreement": "The methods agree on the sign. In r²SCAN, PBEsol and RPBE that flux has a lower activation energy along the boundary. They span 0.12 eV, or 32% of the largest."}, "log10_rates": {"about": "The common logarithm of (kT/h) exp(−E/kT), per second, with that activation energy as E. The prefactor is assumed, and entropies and correlation are left out, so it may be off by a few powers of ten.", "at_100_C": {"easiest direction": {"r²SCAN": 11.3, "PBEsol": 11.3, "RPBE": 11.3, "spread": 0.0}, "perfect crystal": {"r²SCAN": 10.5, "PBEsol": 9.5, "RPBE": 11.0, "spread": 1.5}}, "at_400_C": {"easiest direction": {"r²SCAN": 12.2, "PBEsol": 12.2, "RPBE": 12.2, "spread": 0.0}, "perfect crystal": {"r²SCAN": 11.8, "PBEsol": 11.3, "RPBE": 12.1, "spread": 0.8}}}}, "structures": {"of": "H as an interstitial, at the boundary, relaxed in r²SCAN", "cell_A": [[6.1576, -8.4628, 0.0], [6.1576, 8.4628, 0.0], [0.0, 0.0, 26.6189]], "boundary_at_z_A": 13.31, "symbols": "Ag Ag Ag Ag Ag Ag Ag Ag Ag Ag Ag Ag Ag Ag Ag Ag Ag Ag Ag Ag Ag Ag Ag Ag Ag Ag Ag Ag Ag Ag Ag Ag Ag Ag Ag Ag Ag Ag Ag Ag Ag Ag Ag Ag Ag Ag Ag Ag Ag Ag Ag Ag Ag Ag Ag Ag Ag Ag Ag Ag Ag Ag Ag Ag Ag Ag Ag Ag Ag Ag Ag Ag Ag Ag Ag Ag Ag Ag Ag Ag Ag Ag Ag Ag Ag Ag Ag Ag Ag Ag Ag Ag Ag Ag Ag Ag Ag Ag Ag Ag Ag Ag Ag Ag Ag Ag Ag Ag Ag Ag Ag Ag Ag Ag Ag Ag Ag Ag Ag Ag Ag Ag Ag Ag Ag Ag Ag Ag Ag Ag Ag Ag Ag Ag Ag Ag Ag Ag Ag Ag Ag Ag Ag Ag Ag Ag Ag Ag Ag Ag Ag Ag Ag Ag Ag Ag H", "lowest_form_A": [[2.05, 0.47, 0.0], [2.05, 6.83, 0.0], [0.0, 2.59, 0.0], [0.0, 5.06, 1.33], [2.05, 3.0, 1.78], [2.05, 3.0, 24.84], [0.0, 5.06, 25.29], [6.16, 0.47, 0.0], [6.16, 6.83, 0.0], [4.11, 2.59, 0.0], [4.11, 5.06, 1.33], [6.16, 3.0, 1.78], [6.16, 3.0, 24.84], [4.11, 5.06, 25.29], [10.26, 0.47, 0.0], [10.26, 6.83, 0.0], [8.21, 2.59, 0.0], [8.21, 5.06, 1.33], [10.26, 3.0, 1.78], [10.26, 3.0, 24.84], [8.21, 5.06, 25.29], [0.0, 0.88, 2.13], [-0.0, 7.5, 2.55], [2.05, 5.54, 3.17], [0.0, 3.46, 3.7], [2.05, 1.46, 4.16], [2.05, 7.97, 4.64], [0.0, 5.99, 5.13], [2.05, 3.98, 5.66], [-0.0, 1.99, 6.17], [2.05, 0.0, 6.65], [2.05, 6.48, 7.14], [0.0, 4.49, 7.64], [2.05, 2.48, 8.15], [-0.01, 0.49, 8.64], [0.01, 7.0, 9.14], [2.06, 4.99, 9.61], [-0.0, 2.93, 10.11], [2.06, 0.96, 10.66], [2.05, 7.58, 11.16], [0.01, 5.45, 11.53], [2.06, 3.4, 11.95], [0.02, 7.98, 13.3], [-0.12, 1.6, 13.27], [2.06, 5.88, 13.3], [2.04, 3.41, 14.66], [0.0, 5.46, 15.08], [2.06, 7.57, 15.45], [2.06, 0.96, 15.94], [-0.01, 2.93, 16.5], [2.06, 4.99, 17.0], [0.01, 7.0, 17.47], [-0.01, 0.49, 17.97], [2.06, 2.48, 18.45], [0.0, 4.49, 18.98], [2.06, 6.48, 19.47], [2.06, 0.0, 19.97], [0.0, 1.99, 20.45], [2.06, 3.98, 20.96], [0.0, 5.99, 21.49], [2.05, 7.97, 21.97], [2.05, 1.46, 22.46], [0.0, 3.46, 22.92], [2.05, 5.54, 23.44], [0.0, 7.5, 24.07], [-0.0, 0.88, 24.48], [4.11, 0.88, 2.13], [4.1, 7.5, 2.55], [6.16, 5.54, 3.17], [4.11, 3.46, 3.7], [6.16, 1.46, 4.16], [6.16, 7.97, 4.64], [4.11, 5.99, 5.13], [6.16, 3.98, 5.65], [4.11, 1.99, 6.17], [6.16, -0.0, 6.65], [6.16, 6.48, 7.13], [4.11, 4.5, 7.63], [6.17, 2.48, 8.16], [4.12, 0.49, 8.64], [4.11, 7.0, 9.14], [6.16, 5.0, 9.6], [4.12, 2.94, 10.1], [6.16, 0.97, 10.76], [6.16, 7.59, 11.17], [4.11, 5.46, 11.53], [6.15, 3.42, 11.97], [4.09, 7.97, 13.31], [4.23, 1.6, 13.39], [6.16, 5.89, 13.3], [6.2, 3.43, 14.65], [4.11, 5.46, 15.08], [6.17, 7.6, 15.44], [6.17, 0.97, 15.84], [4.13, 2.94, 16.5], [6.17, 5.01, 17.02], [4.11, 7.0, 17.47], [4.13, 0.5, 17.97], [6.17, 2.48, 18.45], [4.11, 4.49, 18.98], [6.16, 6.48, 19.49], [6.17, 0.0, 19.97], [4.11, 1.99, 20.45], [6.16, 3.98, 20.96], [4.1, 5.99, 21.49], [6.16, 7.97, 21.97], [6.16, 1.46, 22.45], [4.11, 3.46, 22.92], [6.16, 5.54, 23.44], [4.1, 7.5, 24.07], [4.11, 0.88, 24.48], [8.21, 0.88, 2.14], [8.21, 7.5, 2.55], [10.26, 5.54, 3.17], [8.21, 3.46, 3.7], [10.26, 1.46, 4.16], [10.26, 7.97, 4.64], [8.21, 5.99, 5.13], [10.26, 3.98, 5.66], [8.21, 1.98, 6.16], [10.26, -0.0, 6.65], [10.27, 6.48, 7.13], [8.21, 4.49, 7.64], [10.26, 2.48, 8.16], [8.21, 0.5, 8.66], [8.21, 7.0, 9.12], [10.27, 5.0, 9.6], [8.21, 2.93, 10.13], [10.26, 0.98, 10.76], [10.27, 7.58, 11.16], [8.22, 5.47, 11.52], [10.26, 3.43, 11.97], [8.21, 7.99, 13.3], [8.22, 1.63, 13.26], [10.27, 5.9, 13.3], [10.25, 3.42, 14.64], [8.22, 5.49, 15.09], [10.27, 7.59, 15.45], [10.26, 0.97, 15.85], [8.22, 2.94, 16.5], [10.27, 5.01, 17.02], [8.22, 7.0, 17.49], [8.22, 0.5, 17.95], [10.26, 2.48, 18.45], [8.22, 4.49, 18.99], [10.27, 6.48, 19.49], [10.26, 0.0, 19.97], [8.21, 1.99, 20.45], [10.27, 3.98, 20.96], [8.21, 6.0, 21.49], [10.27, 7.97, 21.97], [10.26, 1.46, 22.45], [8.21, 3.46, 22.92], [10.26, 5.54, 23.44], [8.21, 7.5, 24.07], [8.21, 0.88, 24.48], [2.29, 2.06, 13.32]], "top_of_the_easiest_route_A": [[2.05, 0.47, 0.0], [2.05, 6.83, 0.0], [0.0, 2.59, 0.0], [0.0, 5.06, 1.33], [2.05, 3.0, 1.78], [2.05, 3.0, 24.84], [0.0, 5.06, 25.29], [6.16, 0.47, 0.0], [6.16, 6.83, 0.0], [4.11, 2.59, 0.0], [4.11, 5.06, 1.33], [6.16, 3.0, 1.78], [6.16, 3.0, 24.84], [4.11, 5.06, 25.29], [10.26, 0.47, 0.0], [10.26, 6.83, 0.0], [8.21, 2.59, 0.0], [8.21, 5.06, 1.33], [10.26, 3.0, 1.78], [10.26, 3.0, 24.84], [8.21, 5.06, 25.29], [0.0, 0.88, 2.13], [0.0, 7.5, 2.55], [2.05, 5.54, 3.18], [0.0, 3.46, 3.7], [2.06, 1.46, 4.16], [2.05, 7.97, 4.64], [0.0, 5.98, 5.13], [2.06, 3.97, 5.66], [0.01, 1.98, 6.16], [2.06, -0.0, 6.64], [2.06, 6.47, 7.13], [0.01, 4.48, 7.65], [2.06, 2.47, 8.16], [0.01, 0.49, 8.64], [0.02, 7.01, 9.12], [2.06, 5.0, 9.61], [0.02, 2.94, 10.11], [2.08, 0.95, 10.71], [2.07, 7.59, 11.17], [0.01, 5.52, 11.52], [2.07, 3.38, 11.99], [0.0, 8.0, 13.3], [0.01, 1.63, 13.65], [2.06, 5.88, 13.3], [2.12, 3.44, 14.66], [0.0, 5.47, 15.08], [2.05, 7.59, 15.44], [2.06, 0.98, 15.85], [0.0, 2.94, 16.47], [2.06, 5.02, 17.02], [0.0, 7.02, 17.47], [0.0, 0.51, 17.96], [2.05, 2.49, 18.44], [0.0, 4.49, 18.97], [2.06, 6.49, 19.49], [2.06, 0.01, 19.97], [-0.0, 1.99, 20.45], [2.05, 3.98, 20.96], [0.0, 6.0, 21.49], [2.05, 7.98, 21.97], [2.05, 1.46, 22.45], [0.0, 3.47, 22.92], [2.05, 5.54, 23.44], [0.0, 7.5, 24.07], [-0.0, 0.88, 24.48], [4.11, 0.88, 2.13], [4.11, 7.5, 2.55], [6.16, 5.54, 3.18], [4.11, 3.46, 3.7], [6.16, 1.46, 4.16], [6.16, 7.97, 4.64], [4.11, 5.99, 5.13], [6.16, 3.97, 5.66], [4.11, 1.98, 6.17], [6.17, -0.0, 6.64], [6.16, 6.47, 7.12], [4.11, 4.49, 7.64], [6.16, 2.47, 8.16], [4.12, 0.49, 8.64], [4.11, 7.0, 9.13], [6.17, 4.98, 9.6], [4.11, 2.92, 10.13], [6.17, 0.97, 10.75], [6.18, 7.54, 11.12], [4.11, 5.46, 11.53], [6.17, 3.41, 11.98], [4.11, 7.99, 13.29], [4.12, 1.64, 13.31], [6.17, 5.9, 13.3], [6.16, 3.43, 14.65], [4.12, 5.49, 15.09], [6.16, 7.61, 15.44], [6.16, 0.98, 15.85], [4.13, 2.94, 16.51], [6.16, 5.03, 17.02], [4.11, 7.02, 17.48], [4.11, 0.5, 17.96], [6.16, 2.48, 18.46], [4.11, 4.5, 18.98], [6.16, 6.5, 19.49], [6.16, 0.01, 19.96], [4.1, 1.99, 20.45], [6.16, 3.99, 20.96], [4.11, 6.0, 21.49], [6.16, 7.98, 21.97], [6.16, 1.47, 22.45], [4.1, 3.47, 22.92], [6.16, 5.54, 23.44], [4.1, 7.5, 24.07], [4.1, 0.89, 24.48], [8.21, 0.88, 2.13], [8.21, 7.5, 2.55], [10.26, 5.54, 3.18], [8.21, 3.46, 3.7], [10.26, 1.46, 4.16], [10.27, 7.97, 4.64], [8.22, 5.99, 5.13], [10.27, 3.97, 5.66], [8.22, 1.98, 6.17], [10.27, -0.0, 6.64], [10.27, 6.47, 7.12], [8.22, 4.48, 7.63], [10.27, 2.47, 8.16], [8.22, 0.5, 8.65], [8.22, 6.99, 9.12], [10.27, 5.0, 9.59], [8.22, 2.92, 10.12], [10.27, 0.95, 10.72], [10.27, 7.58, 11.16], [8.23, 5.44, 11.53], [10.27, 3.41, 11.98], [8.22, 8.02, 13.28], [8.2, 1.63, 13.34], [10.26, 5.9, 13.31], [10.2, 3.45, 14.67], [8.21, 5.5, 15.1], [10.27, 7.6, 15.45], [10.25, 0.98, 15.85], [8.19, 2.95, 16.52], [10.27, 5.03, 17.02], [8.21, 7.03, 17.48], [8.22, 0.5, 17.95], [10.27, 2.49, 18.44], [8.21, 4.5, 18.98], [10.27, 6.49, 19.49], [10.26, 0.01, 19.96], [8.21, 1.99, 20.45], [10.27, 3.99, 20.96], [8.21, 6.0, 21.49], [10.26, 7.98, 21.97], [10.26, 1.46, 22.45], [8.21, 3.47, 22.92], [10.26, 5.54, 23.44], [8.21, 7.5, 24.07], [8.21, 0.89, 24.48], [-0.38, 2.49, 11.98]]}, "run_times": ["search for forms and paths on the learned potential PET-MAD, 15 runs (108 to 157 atoms): 1 to 226 s each on 8 vCPUs (AMD EPYC, AMD EPYC 9755).", "search for forms and paths on the learned potential PET-MAD, 2 runs (156 to 157 atoms): 23 to 4,690 s each on 16 vCPUs (AMD EPYC 9755).", "force constants on the learned potential PET-MAD, from which DFT's optimiser starts, 13 runs (156 to 157 atoms): 52 to 159 s each on 8 vCPUs (AMD EPYC 9755).", "r²SCAN relaxations of forms, paths and saddles in the DFT code, 19 runs (156 to 157 atoms): 9 to 132 s each on one H100.", "r²SCAN single point, with a search for lower electronic states, in the DFT code, 18 runs (156 to 157 atoms): 47 to 57 s each on one H100.", "PBEsol stresses of the perfect crystal, for its lattice, in the DFT code (1 atoms): 7 s on 16 vCPUs (AMD EPYC).", "PBEsol single point, with a search for lower electronic states, in the DFT code, 11 runs (108 to 157 atoms): 22 to 33 s each on one H100.", "RPBE stresses of the perfect crystal, for its lattice, in the DFT code (1 atoms): 5 s on 16 vCPUs (AMD EPYC).", "RPBE single point, with a search for lower electronic states, in the DFT code, 10 runs (156 to 157 atoms): 31 to 41 s each on one H100.", "r²SCAN relaxations of forms, paths and saddles in the DFT code, 3 runs (108 to 109 atoms): 125 to 373 s each on 8 vCPUs (AMD EPYC).", "r²SCAN single point, with a search for lower electronic states, in the DFT code, 2 runs (108 atoms): 171 to 172 s each on 16 vCPUs (AMD EPYC).", "PBEsol single point, with a search for lower electronic states, in the DFT code (108 atoms): 28 s on one H200.", "RPBE single point, with a search for lower electronic states, in the DFT code, 2 runs (108 atoms): 14 to 16 s each on one H200.", "r²SCAN single point, with a search for lower electronic states, in the DFT code, 3 runs (109 atoms): 34 to 49 s each on one H200.", "PBEsol single point, with a search for lower electronic states, in the DFT code, 2 runs (109 atoms): 89 to 111 s each on 16 vCPUs (AMD EPYC).", "RPBE single point, with a search for lower electronic states, in the DFT code, 2 runs (109 atoms): 92 s each on 16 vCPUs (AMD EPYC)."]}